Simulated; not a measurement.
{"formula": "Th4GeTe4", "space_group": "C2/m", "property": "relaxed structure and formation energy", "method": {"name": "r²SCAN+rVV10", "program": "our DFT code"}, "notes": ["A learned potential took the relaxation's first steps, and DFT finished it. No distortion of lower symmetry was looked for, except any that an order of spins or orbitals brings, so the crystal may be unstable against one.", "The values with spin–orbit coupling rest on a further run, with no atom moved. All the others leave it out. In our tests on ThN and ThTe, the coupling raised the formation energy by 0.01 eV per atom in our DFT code, but by 0.06 and 0.03 in VASP.", "The hull is built from a list of measured and predicted phases of these elements, in the same method. Most of those were relaxed by a learned potential and then loosely by DFT, which in a few left the potential's cell as it was.", "In our tests the cohesive energies of Th to Cm missed by up to 1 eV per atom.", "The states at the Fermi level are averaged over about 0.1 eV.", "A label such as Th1 counts that element's sites, in the structure's order.", "The formation energy is relative to fcc Th, diamond Ge and trigonal Te.", "Our list of phases has no other structure of this formula, so none was compared.", "Thorium has no stable isotope, so this crystal is radioactive."], "values": {"formation_energy_eV_per_atom": -1.305, "energy_above_hull_meV_per_atom": 4, "cohesive_energy_eV_per_atom": 5.69, "band_gap_eV": 0.0, "states_at_fermi_level_per_eV_per_atom": 0.43, "unenhanced_sommerfeld_coefficient_mJ_per_K2_per_mol_of_atoms": 1.0, "density_g_per_cm3": 8.43, "volume_Å3_per_atom": 33.07, "magnetic_order": "none", "formation_energy_with_spin_orbit_eV_per_atom": -1.302, "band_gap_with_spin_orbit_eV": 0.0, "states_at_fermi_level_with_spin_orbit_per_eV_per_atom": 0.43, "dimensions_of_bonding": 3, "is_polar": false, "nearest_neighbours_Å": {"Th–Ge": 2.91, "Th–Te": 3.18}, "neighbours": {"Th1": "1 Ge at 2.91 Å and 5 Te (4 at 3.18 and 1 at 3.21 Å)", "Th2": "2 Ge at 2.95 Å, 4 Te (1 at 3.18, 2 at 3.22 and 1 at 3.25 Å) and 1 Th at 3.97 Å [ThTe₄, all to one side, with angles of 82, 85, 91 and 169°]", "Ge": "6 Th (2 at 2.91 and 4 at 2.95 Å) [octahedron, angles 84 to 96°]", "Te1": "5 Th (2 at 3.18, 2 at 3.22 and 1 at 3.25 Å)", "Te2": "4 Th (3 at 3.18 and 1 at 3.21 Å)"}, "lowest_mixture_of_other_formulas": [{"formula": "Th2GeTe", "space_group": "R-3m", "share_of_atoms": 0.444, "formation_energy_eV_per_atom": -1.175, "structure_is_from": "Alexandria"}, {"formula": "Th7Te12", "space_group": "P-6", "share_of_atoms": 0.422, "formation_energy_eV_per_atom": -1.46, "structure_is_from": "the Materials Project"}, {"formula": "ThTe", "space_group": "Pm-3m", "share_of_atoms": 0.133, "formation_energy_eV_per_atom": -1.277, "structure_is_from": "the Materials Project"}], "energy_above_that_mixture_meV_per_atom": 4}, "structure": {"cell": {"a": 14.54, "b": 4.372, "c": 10.831, "beta": 120.17}, "sites": [["Th", "4i", 0.1887, 0, 0.2831], ["Th", "4i", 0.4081, 0, 0.0871], ["Ge", "2a", 0, 0, 0], ["Te", "4i", 0.1845, 0, 0.7848], ["Te", "4i", 0.4006, 0, 0.5913]], "relaxed_in": "r²SCAN+rVV10", "before_relaxation": {"source": "a calculated one from the Alexandria database", "space_group": "C2/m", "cell": {"a": 14.625, "b": 4.384, "c": 10.891, "beta": 120.32}, "sites": [["Th", "4i", 0.1899, 0, 0.2835], ["Th", "4i", 0.4078, 0, 0.0869], ["Ge", "2a", 0, 0, 0], ["Te", "4i", 0.1841, 0, 0.7851], ["Te", "4i", 0.4001, 0, 0.593]]}}, "notes_on_the_results": {"notes": ["Through its 5 Te, Th1 shares edges with 5 Th, and corners with 7 Th (Th–Te–Th 80 to 173°). Through its 4 Te, Th2 shares edges with 3 Th, and corners with 9 Th (Th–Te–Th 80 to 173°). That count leaves out Ge.", "The relaxed crystal is itself among the listed phases, one from Alexandria.", "No lower state came from starting with parallel spins."], "on_the_method": {"known_error": "On compounds with a large volume per atom in our tests, it missed measured formation enthalpies by 0.06 eV per atom and volumes by 1.7% on average. Its competing phases and elements may have used any of our builds. Put on one zero, their energies agreed within 0.13 meV per atom in nine of ten, but about one magnetic run in fifty ended in another state."}}, "run_times": {"relaxation_and_ground_state": ["The learned potential PET-MAD, first guess at the structure, which DFT may not use (9 atoms): 13 s on 4 vCPUs (AMD EPYC).", "Our DFT code, r²SCAN+rVV10 single point, 2 runs (9 atoms): 15 s (108 k-points, light settings) and 29 s (36 k-points, spin-polarised) on 4 vCPUs (Intel Xeon).", "Our DFT code, r²SCAN+rVV10 single point, 3 runs (9 atoms): from 11 s (108 k-points, spin-polarised, light settings) to 20 s (300 k-points) on 16 vCPUs (Intel Xeon), summing to 42 s.", "Our DFT code, r²SCAN+rVV10 relaxation (9 atoms, 144 k-points, 6 steps): 17 s on 16 vCPUs (Intel Xeon).", "Our DFT code, r²SCAN+rVV10 single point with band energies (9 atoms, 144 k-points, bands at 232 k-points): 28 s on 16 vCPUs (Intel Xeon).", "Our DFT code, r²SCAN+rVV10 single point with density of states (9 atoms, 81 k-points, 648-point k-mesh for the density of states): 8 s on 16 vCPUs (AMD EPYC).", "Our DFT code, r²SCAN+rVV10+SOC single point with density of states (9 atoms, 81 k-points, 648-point k-mesh for the density of states): 74 s on 16 vCPUs (Intel Xeon).", "Together these used 49 vCPU-minutes."]}}